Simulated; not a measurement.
{"formula": "KReH2Br8", "space_group": "P-1", "property": "effective masses", "method": {"name": "r²SCAN+rVV10 without spin–orbit coupling or phonons, as the bare bands' conductivity masses, averaged over each edge's carriers at 300 K", "program": "The DFT code and BoltzTraP2 26.3.1", "known_error": "Our tests don't cover masses that fail their checks, or that are from a gap under 0.1 eV."}, "notes": ["The remaining notes are on the crystal's structure and ground state.", "Without a U, the gap in r²SCAN+rVV10 of a compound with moments on an open d shell can be several times too narrow.", "The magnetic orders were compared without spin–orbit coupling, which is strong on Re, and can change which is lowest.", "r²SCAN+rVV10 can choose the wrong magnetic order, or give one to a crystal that really has none."], "caution": "Some of these results are doubtful; see the notes after them.", "structure": {"cell": {"a": 6.36, "b": 6.414, "c": 8.983, "alpha": 74.97, "beta": 82.19, "gamma": 78.87}, "sites": [["K", "1a", 0, 0, 0], ["Re", "1b", 0, 0, 0.5], ["H", "2i", 0.4354, 0.7275, 0.2732], ["Br", "2i", 0.1342, 0.2336, 0.2492], ["Br", "2i", 0.0999, 0.25, 0.6356], ["Br", "2i", 0.3611, 0.775, 0.525], ["Br", "2i", 0.4883, 0.6999, 0.116]], "relaxed_in": "r²SCAN+rVV10", "starting_structure": "a calculated one from the Alexandria database"}, "values": {"electron_mass_mₑ": null, "hole_mass_mₑ": null}, "ground_state": {"method": "r²SCAN+rVV10", "program": "dft", "energy_above_hull_meV_per_atom": 33, "magnetic_order": "ferromagnetic", "kind_of_order_is_decided_in_this_method": false}, "notes_on_the_results": {"notes": ["Carrier masses, by BoltzTraP2 on the DFT code's bands in r²SCAN+rVV10 without spin–orbit coupling, whose gap is 0.05 eV. They are averaged over the carriers in all of a band edge's valleys at 300 K, with one relaxation time. Below, k is in the reciprocal axes of the conventional cell. The figures in these notes are only a guide, and aren't given as values.", "Electrons, whose edge lies at a point near k = (0.02, 0.2, −0.04): 1.37 mₑ at 10° from a, 1.77 at 20° from the normal to the ac plane and 15.7 at 4° from the normal to the ab plane, with a harmonic mean of 2.21. Within the layers the mass runs from 1.38 mₑ at 3° from a to 9.19 at 10° from c, with a harmonic mean of 2.39. Their density-of-states mass, that of one band with both spins which would hold as many carriers as all their valleys do, is 3.28 mₑ. At the edge's own wavevector, the next band of its spin lies 3.16 eV higher. Among the states within 0.1 eV of the edge, that vertical distance falls to about 2.98 eV. The other spin's edge lies about 0.85 eV higher.", "Holes, whose edge lies at a point near k = (0.17, 0.23, −0.37): 0.97 mₑ at 15° from [110], 1.68 at 16° from [1−10] and 8.56 at 5° from the normal to the ab plane, with a harmonic mean of 1.72. Within the layers the mass runs from 1.04 mₑ at 2° from a to 5.91 at 9° from c, with a harmonic mean of 1.77. Their density-of-states mass, that of one band with both spins which would hold as many carriers as all their valleys do, is 2.50 mₑ. At the edge's own wavevector, the next band of its spin lies 0.17 eV lower. Among the states within 0.1 eV of the edge, that vertical distance falls to about 0.02 eV. The other spin's edge lies about 0.50 eV lower.", "With a gap under 0.1 eV the masses are unsure, since a slight error in the levels could close it, or change a light mass greatly.", "The remaining notes are on the crystal's structure and ground state.", "The magnetic order is undecided, since the lowest states are too close to rank with confidence."]}, "run_times": {"this_property": ["r²SCAN+rVV10 single point with band energies, 6 runs (12 atoms, 320 k-points, spin-polarised): from 44 s (bands at 287 k-points) to 89 s (bands at 320 k-points) on 16 vCPUs (Intel Xeon), summing to 6.6 min.", "BoltzTraP2, band interpolation and Boltzmann transport (12 atoms, 4 bands, 584 irreducible k-points): 6 s on 4 vCPUs (Intel Xeon).", "Together these used 1.8 vCPU-hours."]}}